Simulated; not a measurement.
{"material": "amorphous Ni₅₀Zr₅₀", "nominal_atomic_percent": {"Ni": 50.0, "Zr": 50.0}, "how_its_cells_were_made": "The learned potential PET-MAD-S 1.6 cooled 6 melts of about 100 atoms (starting temperature 1800 to 2100 K) at 14 to 16 K/ps, with its pressure corrected to DFT's, to 45% of their starting temperature, and then to 300 K in a few ps. VASP, in r²SCAN at one k-point, without spin, then relaxed each glass's atoms and volume at 0 K. So fast a quench leaves more disorder than a real glass has, and the composition may really crystallise or unmix.", "cell": "Number 5 of 6. One cell's values scatter about the glass's.", "atoms_in_the_cell": {"Ni": 50, "Zr": 50}, "structure": {"method": "A learned potential's quench, relaxed in r²SCAN by VASP.", "cubic_cell_side_angstrom": 11.825, "positions_angstrom": {"Ni": [[4.77, 5.2, 9.05], [3.68, 1.09, 3.49], [2.99, 3.52, 3.94], [11.66, 6.15, 4.18], [4.67, 9.63, 1.85], [0.44, 9.08, 7.88], [7.7, 10.34, 9.49], [10.09, 4.24, 1.1], [2.25, 6.48, 5.07], [2.06, 3.22, 11.16], [9.25, 5.97, 11.38], [3.24, 10.96, 5.09], [6.98, 9.48, 2.36], [1.66, 0.21, 0.25], [7.37, 4.32, 4.42], [4.5, 7.82, 10.04], [7.14, 0.86, 5.24], [10.45, 0.29, 2.28], [4.86, 9.56, 6.28], [7.17, 1.81, 1.2], [11.04, 0.12, 11.48], [4.57, 4.63, 1.87], [8.37, 7.2, 6.51], [9.59, 3.1, 8.96], [0.85, 4.83, 0.74], [1.25, 7.38, 0.29], [0.51, 1.72, 10.1], [5.84, 2.92, 5.86], [10.83, 2.68, 5.32], [9.8, 7.55, 4.59], [10.76, 11.11, 7.56], [2.31, 0.93, 8.08], [2.53, 8.41, 1.95], [1.99, 8.12, 9.54], [2.26, 8.78, 6.09], [10.02, 9.98, 10.39], [11.81, 10.81, 3.67], [7.18, 3.89, 9.27], [11.23, 4.41, 7.64], [3.92, 4.33, 6.67], [0.94, 5.96, 8.77], [10.64, 9.57, 5.6], [7.68, 7.26, 1.07], [5.98, 7.51, 5.84], [9.46, 8.63, 0.44], [8.31, 11.55, 7.22], [8.45, 7.97, 10.17], [5.13, 10.56, 9.92], [9.37, 5.44, 3.17], [7.93, 11.81, 3.05]], "Zr": [[2.31, 3.69, 8.72], [11.3, 7.7, 10.25], [11.78, 7.02, 6.67], [9.56, 0.53, 9.42], [9.45, 8.98, 7.98], [5.22, 0.16, 0.98], [7.36, 4.76, 1.67], [6.64, 0.83, 10.2], [8.15, 2.45, 6.98], [5.83, 11.63, 7.37], [9.51, 9.48, 2.95], [2.92, 5.88, 10.9], [6.52, 5.34, 7.05], [9.84, 0.21, 5.13], [5.12, 2.71, 8.37], [5.19, 3.33, 11.46], [6.56, 6.05, 10.66], [4.78, 5.33, 4.45], [3.39, 0.9, 10.34], [0.77, 8.51, 3.89], [3.11, 9.49, 11.45], [9.17, 5.8, 8.71], [1.02, 11.05, 6.17], [11.44, 4.45, 10.43], [4.94, 7.12, 1.37], [9.63, 4.95, 5.59], [6.51, 9.23, 11.53], [0.88, 1.36, 3.9], [3.29, 10.02, 8.27], [8.59, 2.99, 11.31], [11.79, 3.99, 3.1], [6.3, 8.4, 8.34], [4.06, 8.36, 4.19], [7.66, 9.67, 5.48], [5.82, 2.5, 3.29], [1.33, 4.22, 5.83], [3.34, 6.81, 7.53], [9.03, 2.43, 3.06], [0.66, 10.94, 9.6], [2.53, 10.96, 2.5], [2.84, 2.61, 1.57], [11.65, 2.14, 0.83], [7.33, 7.14, 3.69], [11.67, 1.86, 7.62], [11.82, 9.88, 0.87], [10.85, 6.75, 1.54], [2.25, 5.91, 2.51], [8.63, 11.39, 0.56], [5.57, 11.19, 3.96], [3.46, 1.73, 5.94]]}}, "density": {"method": "The volume that VASP's r²SCAN gave after the learned potential's quench.", "known_error": "Against 31 measured amorphous metals it was 3% high on average, and its root-mean-square error in a change was 9%.", "g_per_cm3": 7.53}, "resistivity": {"method": "Calculated by the Kubo–Greenwood formula, in r²SCAN without spin, by our plane-wave PAW DFT code, at 500 eV on a shifted 3×3×3 mesh. The formula's delta function is broadened to a half-width of 0.1 eV at 1/e of its height. The conductivity is averaged over the axes. The structure is VASP's relaxed one, with no thermal motion, so the temperature enters only by the Fermi function. Spin–orbit coupling, localisation beyond the cell, and a real sample's impurities, voids and surfaces are left out.", "known_error": "It narrowly missed our bar on 93 measured amorphous metals with under 40% of Mn, Fe and Co. It was about 10% low on average, and the root-mean-square error of the logarithm was 26% (32% among films), against 53% for one constant. By a split made afterwards, the 71 that are based on transition metals give 21% against 28%, with 83% of clearly different pairs in the right order, where our bar is 85%. All ten that measure over 300 µΩ cm came out at 0.4 to 0.7 of that. Only one of the 93 held nitrogen, and none was a boride or phosphide of an early transition metal.", "at_300_k_microohm_cm": 162.0, "at_other_broadenings_microohm_cm": {"0.05 eV": 163.0, "0.2 eV": 160.0, "0.4 eV": 161.0}, "notes_on_the_results": {"cautions": ["Among the checked alloys that were calculated at 100 to 200 µΩ cm, one constant did as well as this method (22%), so a small difference from another such alloy may not be real."]}}, "density_of_states": {"method": "Our sums over the same levels, in r²SCAN without spin, by our plane-wave PAW DFT code, each broadened by exp(−x²/s²) with s = 0.15 eV, and counting both spins.", "known_error": "It wasn't checked against measurements. A measured Sommerfeld coefficient is larger than the bare one, by the electrons' coupling to vibrations and spins.", "at_the_fermi_level_per_ev_and_atom": 0.89}, "run_times": ["r²SCAN ground state and Kubo–Greenwood sums in our DFT code (100 atoms): 335 s on 16 vCPUs (AMD EPYC)."]}